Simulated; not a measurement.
{"formula": "FeCo6Ni5", "space_group": "Immm", "property": "Bader charges", "method": {"name": "r²SCAN, with Bader's analysis of the density", "program": "our DFT code", "known_error": "In our tests on over 100 crystals, our DFT code's and VASP's mean charges of an element differed by 0.01 e in the median, and by about 0.3 e at most, in perchlorates, where our DFT code's match a calculation with all the electrons."}, "notes": ["Sites are numbered by element in the order of the structure's list, and are given only where an element's atoms differ by 0.05 e or more.", "A Bader charge is not an oxidation state: in a salt it's usually smaller, and in an alloy it also counts how the atoms share the space.", "Our own script averages the atoms' charges, and gives any maximum of the density on a bond between two like atoms of a non-metal or metalloid to those atoms.", "Electrons between the atoms, as in an electride, count as an atom's unless the density has a maximum there.", "The remaining notes are on the crystal's structure and ground state.", "r²SCAN puts the magnetic metals Cr, Fe and Co too low in energy beside many of their compounds, so one that has been made can seem unstable, most of all where that element is among its competing phases.", "r²SCAN can give a metal moments that are too large, or that the real one lacks, and can choose the wrong order."], "structure": {"cell": {"a": 3.383, "b": 7.227, "c": 10.562}, "sites": [["Fe", "2a", 0, 0, 0], ["Co", "4h", 0, 0.2466, 0.5], ["Co", "8l", 0, 0.2513, 0.1676], ["Ni", "2d", 0.5, 0, 0.5], ["Ni", "4i", 0, 0, 0.3329], ["Ni", "4j", 0.5, 0, 0.1703]], "relaxed_in": "r²SCAN", "starting_structure": "a calculated one from the Alexandria database"}, "values": {"mean_charges_e": {"Fe": 0.35, "Co": 0.09, "Ni": -0.18}, "charges_of_unlike_sites_e": {"Ni1": -0.14, "Ni2": -0.15, "Ni3": -0.22}, "mean_basin_volumes_Å3": {"Fe": 10.4, "Co": 10.7, "Ni": 10.9}}, "ground_state": {"method": "r²SCAN", "program": "our DFT code", "energy_above_hull_meV_per_atom": 46, "magnetic_order": "ferromagnetic"}, "run_times": {"this_property": ["Our DFT code, r²SCAN single point with Bader charges (12 atoms, 675 k-points, spin-polarised): 65 s on 16 vCPUs (AMD EPYC)."]}}